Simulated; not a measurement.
{"formula": "La3ZnIn3", "space_group": "C2/m", "property": "electric field gradients and quadrupole couplings", "method": {"name": "r²SCAN", "program": "dft", "known_error": "In our tests on 74 crystals, none a known magnet or with a U, 83 quadrupole couplings lay typically 10% from the measured ones, but small ones can be far off, and in four salts with nearly degenerate d orbitals Fe's Mössbauer splittings were mostly 1.6 to 3 times too large."}, "notes": ["The gradients are for atoms at rest. Vzz is the tensor's principal value of largest size. A coupling is the size of eQVzz/h, for the isotope's tabulated quadrupole moment Q (Stone, IAEA, INDC(NDS)-0833, 2021). A site's number counts its element's sites in the structure's order.", "Spin–orbit coupling is left out, which can move the gradients at and beside In. In our tests it moved some heavy elements' by next to nothing, and Bi's in Bi₂Se₃ by over half.", "At La1, La2, La3 and Zn, a coarser mesh of k-points may change the gradient by up to a quarter, or by 0.04 × 10²¹ V/m² where it is small.", "The gradients are those of the magnetic state, whose order, uneven filling of the orbitals or slight distortion can give a site a gradient or an asymmetry that the structure's symmetry forbids. Where it makes a site's atoms differ, the largest is given. An NQR line leaves out the hyperfine field of that order, which would split it."], "caution": "Some of these results are doubtful; see the notes after them.", "values": {"sites": {"La1": {"Vzz_1e21_V_per_m2": 7.82, "asymmetry": 0.01, "isotope": "139La", "quadrupole_coupling_size_MHz": 38.9, "highest_NQR_line_MHz": 8.34}, "La2": {"Vzz_1e21_V_per_m2": -4.07, "asymmetry": 0.15, "isotope": "139La", "quadrupole_coupling_size_MHz": 20.3, "highest_NQR_line_MHz": 4.34}, "La3": {"Vzz_1e21_V_per_m2": -3.06, "asymmetry": 0.42, "isotope": "139La", "quadrupole_coupling_size_MHz": 15.2, "highest_NQR_line_MHz": 3.2}, "Zn": {"Vzz_1e21_V_per_m2": 2.86, "asymmetry": 0.54, "isotope": "67Zn", "quadrupole_coupling_size_MHz": 8.44, "highest_NQR_line_MHz": 2.41}, "In1": {"Vzz_1e21_V_per_m2": 7.5, "asymmetry": 0.01, "Vzz_axis": "at 72° to its shortest bond (to Zn)", "isotope": "115In", "quadrupole_coupling_size_MHz": 140, "highest_NQR_line_MHz": 23.3}, "In2": {"Vzz_1e21_V_per_m2": -8.05, "asymmetry": 0.9, "Vzz_axis": "along b", "isotope": "115In", "quadrupole_coupling_size_MHz": 150, "highest_NQR_line_MHz": 23.3}, "In3": {"Vzz_1e21_V_per_m2": 7.56, "asymmetry": 0.66, "Vzz_axis": "along c", "isotope": "115In", "quadrupole_coupling_size_MHz": 141, "highest_NQR_line_MHz": 22.7}}}, "structure": {"cell": {"a": 11.648, "b": 4.834, "c": 15.753, "beta": 110.02}, "sites": [["La", "4i", 0.0486, 0, 0.3884], ["La", "4i", 0.0921, 0, 0.9163], ["La", "4i", 0.2479, 0, 0.2252], ["Zn", "4i", 0.2507, 0, 0.6061], ["In", "4i", 0.3637, 0, 0.4564], ["In", "4i", 0.3828, 0, 0.9257], ["In", "4i", 0.4549, 0, 0.7605]], "relaxed_in": "r²SCAN", "starting_structure": "a calculated one from the Alexandria database"}, "ground_state": {"method": "r²SCAN", "program": "dft", "energy_above_hull_meV_per_atom": 31, "magnetic_order": "ferromagnetic", "kind_of_order_is_decided_in_this_method": false}, "notes_on_the_results": {"notes": ["By Löwdin's projections, In1's p orbital along the axis of Vzz holds 0.79 electrons, and the two across it 0.94 each on average; In2's p orbital along the axis of Vzz holds 0.90 electrons, and the two across it 0.77 each on average; In3's p orbital along the axis of Vzz holds 0.76 electrons, and the two across it 0.93 each on average. These counts move charge from anions to cations, so they compare only between sites with like neighbours, and to about 0.03 electron. In our tests an imbalance of under 0.2 electron followed the gradient poorly.", "Where the asymmetry is near 1, Vzz's sign and axis say little.", "The remaining notes are on the crystal's structure and ground state.", "The magnetic order is undecided, since the lowest states are too close to rank with confidence. DFT often gives a metal weak moments that the real one lacks, so this one's may not be real."]}, "run_times": {"this_property": ["r²SCAN single point with electric field gradients, 2 runs (14 atoms, spin-polarised): 83 s (240 k-points) and 2.7 min (540 k-points) on 16 vCPUs (AMD EPYC).", "r²SCAN single point (14 atoms, 240 k-points, spin-polarised): 1.8 min on 16 vCPUs (AMD EPYC).", "Together these used 95 vCPU-minutes."]}}